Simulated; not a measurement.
{"formula": "UTl3", "space_group": "Pm-3m", "property": "optical response and colour of a metal", "method": {"name": "r²SCAN", "program": "dft", "known_error": "In our tests on 21 metals, its reflectance near 633 nm missed the measured one by 4 percentage points in the median, but by 19 to 28 in copper, TiN and AuAl₂, and in an earlier test by 38 in VN."}, "notes": ["The spectrum is that of independent particles, without local fields or spin–orbit coupling. The free electrons' damping isn't calculated, but taken as 0.1 eV. The transitions between bands are smeared by 0.1 eV, and their lifetimes, which would smooth peaks and dips, are left out.", "A reflectance is a flat surface's at normal incidence, and the colour is that of its mirror reflection in daylight. They and ε are means over polarisations. The film is free-standing and has that mean ε, and the sunlight is AM1.5G. The sphere is far smaller than the wavelength, and a value for a range is a mean over photon energy.", "These are the figures of the magnetic order that is given, and can change much with that order. The plasma energy and colour can be far off if the moments are false. Correlation, which makes the electrons of a narrow f band heavier, is left out, so the real plasma energies are probably lower. Its magnetic order, with its orbitals, has less symmetry than the structure, and so adds to any difference between polarisations. Domains, or warmth, would average that part out. r²SCAN misplaces the f levels of uranium, so the transitions from or to them are unreliable.", "The lowest plasmon is taken as the first energy at which ε₁ rises through zero with an ε₂ under 2, or under 5 if that zero is sharp. The strongest peak of energy loss can lie far higher. Over 8 eV ε₁ often grazes zero, so the plasmon can be many eV wide, and another zero could have counted. Its energy hasn't been tested against measurement.", "The remaining notes are on the crystal's structure and ground state.", "A partly filled 5f shell has several states in r²SCAN, and a calculation can end in one that is up to 0.1 eV per atom above the lowest, with another gap and another ranking of the magnetic orders. In our tests, r²SCAN's volumes for metals with moments on uranium ran from 4% too small to 7% too large.", "DFT can miss strong correlation in the 5f bands of uranium, so the real states at the Fermi level may be quite different.", "r²SCAN can give a metal moments that are too large, or that the real one lacks, and can choose the wrong order."], "caution": "The crystal's structure or ground state is in some doubt; see the notes after the results.", "values": {"unscreened_plasma_energy_of_free_electrons_eV": 4.72, "lowest_plasmon_eV": 11.02, "interband_onset_eV": null, "reflectance_percent": {"450 nm": 61, "550 nm": 69, "633 nm": 72, "650 nm": 72}, "permittivity_at_633_nm": {"ε1": -16, "ε2": 20}, "interband_ε2": {"0.5 eV": 82, "0.75 eV": 63, "1 eV": 58, "1.25 eV": 48, "1.5 eV": 33, "2 eV": 19, "3 eV": 9.3, "5 eV": 7.8}, "plasmonic_quality_−ε1/ε2_at_633_nm": 0.79, "colour_CIELAB": {"L*": 87, "a*": -1, "b*": 6, "C*": 6}, "sunlight_absorbed_by_an_opaque_piece_percent": 29, "daylight_through_a_10_nm_film_percent": 23, "width_of_hyperbolic_range_eV": null, "absorption_of_a_small_sphere_in_water_um2_per_um3": {"400 to 700 nm": 18, "700 to 1350 nm": 3.1}, "mean_interband_ε2_from_800_to_2500_nm": 54}, "structure": {"cell": {"a": 4.758}, "sites": [["U", "1a", 0, 0, 0], ["Tl", "3c", 0, 0.5, 0.5]], "relaxed_in": "r²SCAN", "starting_structure": "a measured one from the Crystallography Open Database"}, "ground_state": {"method": "r²SCAN", "program": "dft", "energy_above_hull_meV_per_atom": 0, "magnetic_order": "antiferromagnetic"}, "notes_on_the_results": {"notes": ["With the transitions between bands, the lowest plasmon lies at 11.02 eV, where the mean ε₁ rises through zero and ε₂, with the free electrons' part, is 0.50.", "The mean ε₂ of the transitions between bands is already over 1 at 0.3 eV, the lowest energy that is looked at, so no onset is given. A clear window, in which it stays under 1 just above the plasmon, is looked for only where the plasmon lies under 5 eV.", "The absorption of a small sphere of it in water has no strong, clear peak between 0.5 and 5 eV, but rises to 68 μm² per μm³ by 5 eV. The sphere's plasmon needs ε₁ near −3.5 and a small ε₂.", "The order of its spins splits polarisations that the structure makes alike, so its contrast between polarisations and any hyperbolic range may owe something to that order, and aren't given as values.", "The remaining notes are on the crystal's structure and ground state.", "The ground state's moments on uranium are the spins alone, without the orbital moments that spin–orbit coupling brings. The real moments on uranium, and their order, may be quite different, and in many such metals they vanish."]}, "run_times": {"this_property": ["r²SCAN single point with independent-particle optics (8 atoms, 1,024 k-points, 84 empty bands, spin-polarised): 21 min on 16 vCPUs (AMD EPYC)."]}}